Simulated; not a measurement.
{"formula": "Ca2Pd7", "space_group": "R-3m", "property": "relaxed structure and formation energy", "method": {"name": "r²SCAN", "program": "dft", "known_error": "On alloys and other crystals with few anions or none in our tests, it missed measured formation enthalpies by 0.05 eV per atom and volumes by 1.5% on average. Its competing phases and elements may have used any of our builds. Put on one zero, their energies agreed within 0.13 meV per atom in nine of ten, but about one magnetic run in fifty ended in another state."}, "notes": ["A learned potential took the relaxation's first steps, and DFT finished it. No distortion of lower symmetry was looked for, except any that an order of spins or orbitals brings, so the crystal may be unstable against one.", "The hull is built from a list of measured and predicted phases of these elements, in the same method. Most of those were relaxed by a learned potential and then loosely by DFT, which in a few left the potential's cell as it was.", "In our tests the cohesive energies of 22 transition metals missed by 0.4 eV per atom on average, and a compound carries its elements' errors in proportion.", "The states at the Fermi level are averaged over about 0.1 eV.", "A label such as Ca1 counts that element's sites, in the structure's order.", "The formation energy is relative to fcc Ca and fcc Pd (ferromagnetic in r²SCAN, unlike the real metal; the moments lower that metal by about 10 meV per Pd atom).", "Our list of phases has no other structure of this formula, so none was compared."], "caution": "Some of these results are doubtful; see the notes after them.", "structure": {"cell": {"a": 5.335, "c": 39.796}, "sites": [["Ca", "6c", 0, 0, 0.3522], ["Ca", "6c", 0, 0, 0.4499], ["Pd", "3a", 0, 0, 0], ["Pd", "6c", 0, 0, 0.111], ["Pd", "6c", 0, 0, 0.2227], ["Pd", "9d", 0.5, 0, 0.5], ["Pd", "18h", 0.1654, 0.8346, 0.7215]], "relaxed_in": "r²SCAN", "before_relaxation": {"source": "a calculated one from the Alexandria database", "space_group": "R-3m", "cell": {"a": 5.39, "c": 40.162}, "sites": [["Ca", "6c", 0, 0, 0.3522], ["Ca", "6c", 0, 0, 0.45], ["Pd", "3a", 0, 0, 0], ["Pd", "6c", 0, 0, 0.1109], ["Pd", "6c", 0, 0, 0.2227], ["Pd", "9d", 0.5, 0, 0.5], ["Pd", "18h", 0.1652, 0.8348, 0.7214]]}}, "values": {"formation_energy_eV_per_atom": -0.507, "energy_above_hull_meV_per_atom": 0, "cohesive_energy_eV_per_atom": 4.16, "band_gap_eV": 0.0, "states_at_fermi_level_per_eV_per_atom": 0.77, "unenhanced_sommerfeld_coefficient_mJ_per_K2_per_mol_of_atoms": 1.81, "density_g_per_cm3": 8.38, "volume_Å3_per_atom": 18.16, "magnetic_order": "ferromagnetic", "kind_of_order_is_decided_in_this_method": false, "net_moment_μB_per_formula_unit": 0.44, "dimensions_of_bonding": 3, "is_polar": false, "nearest_neighbours_Å": {"Pd–Pd": 2.65, "Ca–Pd": 3.03}, "neighbours": {"Ca1": "12 Pd (6 at 3.03, 3 at 3.17 and 3 at 3.31 Å) and 4 Ca (3 at 3.43 and 1 at 3.89 Å)", "Ca2": "18 Pd (6 at 3.09, 6 at 3.33 and 6 at 3.63 Å) and 2 Ca at 3.89 and 3.98 Å", "Pd1": "6 Pd at 2.68 Å and 6 Ca at 3.17 Å [icosahedron]", "Pd2 and Pd3": "9 Pd (6 at 2.70 to 2.72 and 3 at 3.08 Å) and 3 Ca at 3.09 Å", "Pd4": "8 Pd (4 at 2.67, 2 at 2.70 and 2 at 2.71 Å) and 4 Ca at 3.33 Å [icosahedron]", "Pd5": "7 Pd at 2.65 to 2.72 Å and 5 Ca (2 at 3.03, 1 at 3.31 and 2 at 3.63 Å) [distorted icosahedron]"}, "lowest_mixture_of_other_formulas": [{"formula": "CaPd3", "space_group": "R-3m", "share_of_atoms": 0.889, "formation_energy_eV_per_atom": -0.571, "structure_is_by_analogy": true}, {"formula": "Pd", "share_of_atoms": 0.111}], "energy_above_that_mixture_meV_per_atom": 0}, "notes_on_the_results": {"notes": ["The relaxed crystal is itself among the listed phases, one built by analogy with a form of Ca₂Ni₇.", "The magnetic order is undecided, since the lowest states are too close to rank with confidence. DFT often gives a metal weak moments that the real one lacks, so this one's may not be real."]}, "run_times": {"relaxation_and_ground_state": ["The learned potential PET-MAD, first guess at the structure, which DFT may not use (18 atoms): 16 s on 4 vCPUs (AMD EPYC).", "r²SCAN single point, 7 runs (18 atoms): from 16 s (98 k-points, light settings) to 71 s (98 k-points, spin-polarised, light settings) on 4 vCPUs (Intel Xeon), summing to 4.9 min.", "r²SCAN single point, 5 runs: from 15 s (18 atoms, 338 k-points) to 50 s (18 atoms, 98 k-points, spin-polarised, light settings) on 16 vCPUs (Intel Xeon), summing to 2.6 min.", "r²SCAN relaxation (18 atoms, 121 k-points, spin-polarised, 4 steps): 33 s on 16 vCPUs (Intel Xeon).", "r²SCAN single point with band energies (18 atoms, 338 k-points, bands at 94 k-points, spin-polarised): 37 s on 16 vCPUs (Intel Xeon).", "Together these used 81 vCPU-minutes."]}}